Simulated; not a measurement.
{"formula": "NbRh2", "space_group": "Cmmm", "property": "Bader charges", "method": {"name": "r²SCAN, with Bader's analysis of the density", "program": "our DFT code", "known_error": "In our tests on over 100 crystals, our DFT code's and VASP's mean charges of an element differed by 0.01 e in the median, and by about 0.3 e at most, in perchlorates, where our DFT code's match a calculation with all the electrons."}, "notes": ["Sites are numbered by element in the order of the structure's list, and are given only where an element's atoms differ by 0.05 e or more.", "A Bader charge is not an oxidation state: in a salt it's usually smaller, and in an alloy it also counts how the atoms share the space.", "Our own script averages the atoms' charges, and gives any maximum of the density on a bond between two like atoms of a non-metal or metalloid to those atoms.", "Electrons between the atoms, as in an electride, count as an atom's unless the density has a maximum there."], "structure": {"cell": {"a": 3.898, "b": 11.988, "c": 3.83}, "sites": [["Nb", "4i", 0, 0.3455, 0], ["Rh", "2a", 0, 0, 0], ["Rh", "2c", 0.5, 0, 0.5], ["Rh", "4j", 0, 0.1665, 0.5]], "relaxed_in": "r²SCAN", "starting_structure": "a calculated one from the Open Quantum Materials Database"}, "values": {"mean_charges_e": {"Nb": 1.36, "Rh": -0.68}, "charges_of_unlike_sites_e": {"Rh1": -0.54, "Rh2": -0.57, "Rh3": -0.8}, "mean_basin_volumes_Å3": {"Nb": 12.7, "Rh": 16.0}}, "ground_state": {"method": "r²SCAN", "program": "our DFT code", "energy_above_hull_meV_per_atom": 0, "magnetic_order": "none"}, "run_times": {"this_property": ["Our DFT code, r²SCAN single point with Bader charges (6 atoms, 972 k-points): 24 s on 4 vCPUs (AMD EPYC)."]}}